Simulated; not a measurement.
{"formula": "Y3Co4Ga2", "space_group": "C2/m", "property": "magnetocrystalline anisotropy and orbital moments", "method": {"name": "r²SCAN with spin–orbit coupling, in the projected form, by second variation, summed by tetrahedra, without the spins' canting", "program": "dft", "known_error": "On 20 ferromagnetic metals in our tests, given their measured structures and orders, it had the measured easy direction for 16 and the anisotropy constant within a factor of two for 10, but another order can reverse its sign. r²SCAN has no unique form for spins that can tilt. On 60 random magnets with small cells, in the DFT code but with smearing, older PAW data and coarser k-meshes, the spin–orbit part in its multicollinear form, which we trust less, differed from the projected form's by a median of 21%, and had the other sign for 6."}, "notes": ["These values belong to the calculated collinear order, which may well not be the real one, and another order would have others.", "The anisotropy field is 2K/M, the magnetic hardness is √(K/μ₀M²), and the bound on the energy product is for a coercivity as large as that field.", "The anisotropy is for 0 K, and includes the dipolar energy. We haven't tested the orbital moments against measurements.", "An element's sites are numbered as they come in the structure.", "The remaining notes are on the crystal's structure and ground state.", "r²SCAN puts the magnetic metals Cr, Fe and Co too low in energy beside many of their compounds, so one that has been made can seem unstable, most of all where that element is among its competing phases.", "r²SCAN can give a metal moments that are too large, or that the real one lacks, and can choose the wrong order."], "structure": {"cell": {"a": 10.064, "b": 4.17, "c": 8.02, "beta": 102.08}, "sites": [["Y", "2a", 0, 0, 0], ["Y", "4i", 0.3762, 0, 0.6189], ["Co", "4i", 0.082, 0, 0.6294], ["Co", "4i", 0.2449, 0, 0.9215], ["Ga", "4i", 0.3211, 0, 0.2297]], "relaxed_in": "r²SCAN", "starting_structure": "a calculated one from the Open Quantum Materials Database"}, "values": {"anisotropy_constant_MJ_per_m3": 0.092, "anisotropy_energy_meV_per_magnetic_atom": 0.024, "easy_axis": "[102]", "hard_axis": "[1 0 −0.60]", "direction_is_clear_of_the_k_point_error": true, "anisotropy_field_T": 0.6, "magnetic_hardness_parameter": 0.88, "bound_on_the_energy_product_kJ_per_m3": 30, "spin_magnetisation_T": 0.39, "orbital_moments_μB": {"spins along [102]": {"Y1": -0.012, "Y2": -0.015, "Co1": 0.06, "Co2": 0.077}, "spins along b": {"Y1": -0.012, "Y2": -0.003, "Co1": 0.078, "Co2": 0.075}}}, "ground_state": {"method": "r²SCAN", "program": "dft", "energy_above_hull_meV_per_atom": 94, "magnetic_order": "ferromagnetic"}, "notes_on_the_results": {"notes": ["Spin–orbit coupling is added to the collinear state by second variation. In r²SCAN the spin moments within atomic spheres are Y1 −0.08, Y2 −0.10, Co1 1.53, Co2 1.67 μB.", "The easiest direction is [102]. Spins along b cost 0.0236 meV per magnetic atom more, and along [1 0 −0.60], the hardest, 0.0806. The barrier between the first two is K = 0.092 MJ/m³, to within about 0.012 from the k-points and how they are summed.", "In meV per magnetic atom, the energy along b less that along [102] is made of +0.0161 from spin–orbit coupling in second variation with smearing, +0.0012 from removing the smearing and +0.0063 from the dipolar fields between the atoms (without a sample's shape). Half the change in each element's spin–orbit energy is Y +0.0300, Co −0.0282, Ga +0.0130. That splits what two elements cause together equally between them, and would add up to the first part if second order were exact.", "Orbital moments are means over a site's atoms, projected on orthogonalised (Löwdin) atomic orbitals, in second variation, and positive where parallel to the atom's spin.", "The dipolar part is summed over the spin density of the run without spin–orbit coupling. It leaves out each atom's field on itself, taking an atom to be all the points that lie nearest to it. With touching spheres as the atoms, it would be +0.0058 meV per magnetic atom, in place of +0.0063.", "In its projected form, r²SCAN sees the spin density only along the direction that is being tested, so a tilt of the spins away from that direction has no exchange field. Symmetry lets the spins cant when they lie along some of these directions. The projected form leaves out the energy of that canting, which can exceed the whole anisotropy, and reverse its sign.", "The finest k-mesh has 1,920 points. The directions' energies are summed on it by tetrahedra, which have no smearing but converge more slowly with the k-mesh. The density, the spin and orbital moments and the elements' shares have a Gaussian smearing of 0.1 eV. The PAW data and the cutoff, of 561 eV, are the defaults of the DFT code."]}, "run_times": {"this_property": ["r²SCAN single point (9 atoms, 240 k-points, spin-polarised): 91 s on 4 vCPUs (Intel Xeon).", "NumPy and SciPy, dipolar sum over the spin density: 12 s on 4 vCPUs (Intel Xeon).", "r²SCAN single point with force-theorem magnetic anisotropy, continued from the converged state (9 atoms, 240 k-points, 1,920-point k-mesh for the non-self-consistent bands, spin-polarised): 18 min on 4 vCPUs (Intel Xeon).", "Together these used 78 vCPU-minutes."]}}